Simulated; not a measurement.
{"formula": "GaAlSb2", "space_group": "I-42d", "property": "surface energy and band edges", "of": {"face": "(0 0 1)", "termination": "half a plane of Sb, with GaAl at 1.53 Å beneath it as cut"}, "method": {"name": "r²SCAN+rVV10 on a slab, with HSE06 for the band edges that are marked so", "program": "dft", "known_error": "In our tests on ten faces, ionisation energies were on average 0.4 eV off in HSE06 and 0.8 in r²SCAN, and up to 1.1 and 1.7 too low (MgO), and seven faces' affinities 0.3 and 0.4 eV off on average, and up to 0.9 and 1.2; the surface energy is untested."}, "notes": ["The band edges are the crystal's own, and leave out the face's states in the gap.", "The cut leaves half of one plane on each side, and a face that ends in a whole plane can have very different values.", "The cut breaks 5.3 Al–Sb (2.66 Å) and 5.3 Ga–Sb (2.65 Å) bonds per nm², for the two new faces together.", "The slab is bare and stoichiometric. A learned potential (PET-OMat) chose its cut and starting positions, from which r²SCAN+rVV10 relaxed it, with its middle held. A reconstruction may have been missed.", "The remaining notes are on the crystal's structure and ground state.", "Without spin–orbit coupling, a narrow gap in r²SCAN+rVV10 of a compound of Sb, Te, Hg or Tl can be too wide as well as too narrow.", "With spin–orbit coupling a gap in r²SCAN+rVV10 is usually too narrow, so it needn't be nearer the real one than the gap without."], "caution": "Some of these results are doubtful; see the notes after them.", "structure": {"cell": {"a": 6.141, "c": 12.228}, "sites": [["Ga", "4a", 0, 0, 0], ["Al", "4b", 0, 0, 0.5], ["Sb", "8d", 0.2476, 0.25, 0.125]], "relaxed_in": "r²SCAN+rVV10", "starting_structure": "a calculated one from the Alexandria database", "slab": {"atoms": 64, "thickness_A": 24.5, "surface_cell": {"a": 6.14, "b": 12.28, "gamma": 90.0}}}, "values": {"surface_energy_J_per_m2": 0.92, "ionisation_energy_eV": 4.93, "electron_affinity_eV": 3.83, "ionisation_energy_hse06_eV": 5.07, "electron_affinity_hse06_eV": 3.65, "gap_at_face_eV": 0.83, "empty_surface_states_below_conduction_bottom_eV": 0.26, "tensile_surface_stress_averaged_over_directions_N_per_m": 1.2, "outer_atoms_move_out_from_slab_middle_A": {"Sb": 0.1}}, "ground_state": {"method": "r²SCAN+rVV10", "program": "dft", "energy_above_hull_meV_per_atom": 3, "magnetic_order": "none"}, "notes_on_the_results": {"notes": ["Relaxing forms new Ga–Al bonds of 2.80 Å.", "It moves Ga atoms by up to 1.6 Å, so the values are of a face that has rearranged, and may no longer end as it was cut.", "The values leave out spin–orbit coupling, which takes the crystal's gap from 1.10 to 0.89 eV, and can move both band edges."]}, "run_times": {"this_property": ["The learned potential PET-OMat, first guess at the structure, which DFT may not use (8 atoms): 8 s on 4 vCPUs (AMD EPYC).", "The learned potential PET-OMat, screening and relaxations of candidate slabs, 3 runs (at most 128 atoms): from 50 s (1 face) to 4.1 min (13 faces) on 16 vCPUs (AMD EPYC), summing to 6.3 min.", "r²SCAN+rVV10 relaxation in a fixed cell, 6 runs (cell with vacuum): from 14 s (24 atoms, 9 k-points, 4 steps) to 80 s (64 atoms, 8 k-points, 5 steps) on 16 vCPUs (AMD EPYC), summing to 5.3 min.", "r²SCAN+rVV10 single point, 6 runs: from 7 s (8 atoms, 128 k-points) to 48 s (24 atoms, 9 k-points, cell with vacuum) on 4 vCPUs (AMD EPYC), summing to 2.3 min.", "r²SCAN+rVV10 single point, 11 runs: from 17 s (16 atoms, 90 k-points) to 2.2 min (64 atoms, 49 k-points, cell with vacuum) on 16 vCPUs (AMD EPYC), summing to 8.5 min.", "r²SCAN+rVV10 single point with band energies, 3 runs (cell with vacuum): from 69 s (40 atoms, 16 k-points, bands at 20 k-points) to 2.2 min (64 atoms, 15 k-points, bands at 14 k-points) on 16 vCPUs (AMD EPYC), summing to 5.5 min.", "r²SCAN+rVV10 single point with band energies, 2 runs (8 atoms, bands at 1 k-point): 7 s (32 k-points) and 8 s (75 k-points) on 4 vCPUs (AMD EPYC).", "HSE06 single point with band energies (8 atoms, 75 k-points, bands at 5 k-points): 25 s on 16 vCPUs (AMD EPYC).", "HSE06 single point, 2 runs (cell with vacuum): 7.8 min (24 atoms, 9 k-points) and 54 min (48 atoms, 6 k-points) on 16 vCPUs (AMD EPYC).", "HSE06 single point (48 atoms, 6 k-points, cell with vacuum): 26 min on 32 vCPUs (AMD EPYC).", "Together these used 37 vCPU-hours.", "These runs were for 4 cuts of its faces together."]}}